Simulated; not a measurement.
{"formula": "C8H8Cd2N16", "space_group": "P2_1/c", "property": "orbital make-up of the electronic states", "method": {"name": "r²SCAN+rVV10, with Löwdin's projections of the states", "program": "our DFT code", "known_error": "In our tests on 61 crystals, our DFT code and VASP agreed within 0.05 eV on a centre and 1 point on a share nine times in ten, but another choice of orbitals often changes a share by 10 to 60% of itself, and typically moves a centre by 0.1 eV, or by 0.3 for an early metal's d and 0.7 for a metal's p."}, "notes": ["Our DFT code projects the states on free atoms' orbitals, made orthogonal by Löwdin's method, and our own script averages over energy, so counts and shares are approximate.", "A shell's centre is the mean energy of the middle 80% of its filled states, over all its element's atoms, and its marks are the means around their 10% and 90% points. Its count includes its share of the bonds, so a formally empty shell has one too.", "In our tests against measurement (in arXiv:1505.05245 and arXiv:2007.11150), r²SCAN put the d states of Zn and Cd 1.6 to 3.2 eV too high.", "Energies are from the valence-band top, and states are counted down to −12 eV, or −17 for Cd 4d. A shell may have gaps between its marks, so its centre is a mean and needn't be a level. Weight in a distant band can pull a mark far out, and the centre too.", "The shares of the highest filled and the lowest empty state are means over any states that are degenerate with them. Those within 0.3 eV can differ, since a flatter band nearby can outweigh that state.", "The rest of the states lies in shells that aren't named, such as most elements' outer s, or in no orbital, as between the atoms. Most metals' empty p shells aren't projected on, so their neighbours' counts and shares take in part of that weight.", "The remaining notes are on the crystal's structure and ground state.", "The gap in r²SCAN+rVV10 is typically 20 to 30% too narrow, by our tests."], "caution": "Some of these results are doubtful; see the notes after them.", "structure": {"cell": {"a": 8.612, "b": 8.535, "c": 13.141, "beta": 129.68}, "sites": [["Cd", "4e", 0.13, 0.189, 0.1336], ["C", "4e", 0.0156, 0.5858, 0.7425], ["C", "4e", 0.2155, 0.2204, 0.9209], ["C", "4e", 0.2314, 0.5938, 0.0961], ["C", "4e", 0.389, 0.7096, 0.6104], ["N", "4e", 0.0175, 0.5494, 0.6459], ["N", "4e", 0.0871, 0.018, 0.5529], ["N", "4e", 0.1257, 0.1933, 0.7927], ["N", "4e", 0.135, 0.1364, 0.9624], ["N", "4e", 0.2043, 0.73, 0.0333], ["N", "4e", 0.3655, 0.17, 0.4968], ["N", "4e", 0.4209, 0.5702, 0.2053], ["N", "4e", 0.4775, 0.1969, 0.2855], ["H", "4e", 0.1173, 0.5336, 0.8397], ["H", "4e", 0.4618, 0.162, 0.4777], ["H", "4e", 0.4376, 0.1771, 0.5948], ["H", "4e", 0.4292, 0.5974, 0.5955]], "relaxed_in": "r²SCAN+rVV10", "starting_structure": "a measured one from the Crystallography Open Database"}, "values": {"filled_shells": {"Cd 4d": {"electrons_per_atom": 10.0, "centre_eV": -6.59, "lower_mark_eV": -7.3, "upper_mark_eV": -4.9}, "C 2p": {"electrons_per_atom": 2.2, "centre_eV": -5.7, "lower_mark_eV": -10.2, "upper_mark_eV": -1.0}, "N 2p": {"electrons_per_atom": 3.6, "centre_eV": -4.47, "lower_mark_eV": -9.6, "upper_mark_eV": -0.9}, "H 1s": {"electrons_per_atom": 0.6, "centre_eV": -7.23, "lower_mark_eV": -10.4, "upper_mark_eV": -4.4}}, "shares_within_0.3_eV_of_the_valence_band_top_percent": {"N 2p": 73, "C 2p": 23, "H 1s": 1, "Cd 4d": 1, "the rest": 3}, "shares_within_0.3_eV_of_the_conduction_band_bottom_percent": {"N 2p": 91, "C 2p": 6, "the rest": 3}, "shares_of_the_highest_filled_state_percent": {"N 2p": 73, "C 2p": 22, "H 1s": 1, "the rest": 3}, "shares_of_the_lowest_empty_state_percent": {"N 2p": 91, "C 2p": 6, "the rest": 2}}, "ground_state": {"method": "r²SCAN+rVV10", "program": "our DFT code", "energy_above_hull_meV_per_atom": 162, "magnetic_order": "none"}, "notes_on_the_results": {"notes": ["What a shell has below the lowest energy that is counted, as in the 2s bands of N, O and F, is left out, so its count can be short. That limit may run through a band here, so the marks and centres of C 2p and H 1s may depend on it."]}, "run_times": {"this_property": ["Our DFT code, r²SCAN+rVV10 single point with density of states (68 atoms, 3×3×3 k-mesh, 294-point k-mesh for the density of states): 5.3 min on 16 vCPUs (AMD EPYC)."]}}